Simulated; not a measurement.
{"material": "amorphous Sb₂₅In₁₀Te₄₉Se₁₆", "family": "selector and phase-change alloys", "design": {"base": "Te", "second": "In", "second_percent": 10, "third": "Se", "third_percent": 16, "fourth": "Sb", "fourth_percent": 25}, "nominal_atomic_percent": {"In": 10.0, "Sb": 25.0, "Se": 16.0, "Te": 49.0}, "method": "One cell of this glass, which learned potentials quenched from the melt and DFT then relaxed. One cell's values scatter about the glass's. The melts were cooled under a load, which was chosen to bring six trial glasses near their measured densities. So fast a quench leaves more disorder than a real glass has, and the composition may really crystallise or unmix. VASP then calculated the cells in r²SCAN+rVV10 at one k-point, without spin. A cell counts as relaxed if no force is over 0.15 eV/Å. A learned potential proposes how the ions follow a strain or a field, and directions in which it slides are pinned. That can leave one cell's modulus a fifth too high. The moduli are Voigt's averages, an upper bound. Neighbours are counted within 0.4 Å of the sum of their covalent radii but not across four-membered rings, and their means are over the atoms. The mean bond length averages each kind of bond's median. The formation energy is from the elements' crystals and molecules, whose runs had their own cutoff and k-meshes, with no correction. The electrons' responses are plain r²SCAN's. The spectrum is of independent electrons on a finer mesh, with the empty bands raised by HSE06's shift. Tauc's line is fitted where α is 100,000 to 400,000 per cm. The index is at 1550 nm, from that spectrum alone. The index leaves out the defects' absorption, below the Tauc gap or under 0.25 eV in r²SCAN. A nearly gapless cell's index can be a fifth from the others'.", "check_against_measurements": {"summary": "Against measurements on chalcogenide films and glasses, this method's mean error, and its root-mean-square error in a change, were: density 3% low and 4% (32 cases, and 1 with no value); Young's modulus 14% low and 20% (32 cases); index 7% high and 11% (18 cases); dielectric constant κ 4% high and 24% (8 cases, and 2 with no value); Tauc gap 22% low and 29% (27 cases). Over amorphous materials of all sorts, they were 1% high and 2% for 50 bond lengths, and 1% high and 13% for 53 coordination numbers. Between like materials the Tauc gap did no better than predicting no change. There were too few cases to judge dielectric constant κ. No formation energy or thermal conductivity was compared.", "properties": {"density": {"bar": "met", "least_change_taken_as_resolved": "10%"}, "Young's modulus": {"bar": "missed, with an error in a change of 20%, against a bar of 13% and 44% for predicting no change", "least_change_taken_as_resolved": "22%"}, "refractive index": {"bar": "missed, with an error in a change of 11%, against a bar of 3.5% and 22% for predicting no change", "least_change_taken_as_resolved": "13%"}, "mean bond length": {"bar": "missed, with an error in a change of 2.7% among films, against a bar of 2% and 22% for predicting no change", "least_change_taken_as_resolved": "4%"}, "mean coordination number": {"bar": "missed, with an error in a change of 13% (15% among films), against a bar of 10% and 69% for predicting no change", "least_change_taken_as_resolved": "17%"}}, "failed": {"Tauc gap, between like materials": "an error in a change of 29%, against a bar of 9% and 24% for predicting no change"}}, "atoms_in_the_cell": {"In": 10, "Sb": 26, "Se": 16, "Te": 50}, "density_g_per_cm3": 5.644, "youngs_modulus_gpa": 21.523, "mean_coordination": 2.745, "mean_bond_length_angstrom": 2.832, "formation_energy_ev_per_atom": -0.12, "bulk_modulus_gpa": 15.851, "shear_modulus_gpa": 8.449, "failures": [], "structure_from_the_learned_potential": {"cubic_cell_side_angstrom": 14.953, "positions_angstrom": {"In": [[2.041, 2.741, 6.541], [0.879, 3.364, 10.149], [8.088, 14.662, 4.972], [7.193, 3.138, 12.76], [5.937, 10.92, 4.229], [8.992, 3.54, 4.889], [7.824, 14.919, 10.356], [12.036, 7.472, 6.587], [12.534, 6.359, 2.29], [11.02, 7.884, 10.108]], "Sb": [[0.16, 12.85, 10.305], [12.466, 0.104, 12.166], [14.878, 10.527, 4.687], [2.164, 10.554, 8.021], [11.623, 13.503, 6.708], [8.901, 11.143, 8.129], [10.118, 9.549, 2.584], [4.86, 4.154, 0.894], [10.477, 13.172, 2.37], [5.681, 11.863, 10.59], [7.083, 7.419, 6.126], [1.048, 7.736, 0.189], [5.753, 14.313, 1.97], [3.946, 0.888, 9.546], [12.459, 3.484, 6.073], [6.639, 7.883, 11.051], [10.598, 7.575, 14.056], [1.747, 14.739, 3.346], [2.672, 1.679, 13.784], [8.992, 14.089, 13.997], [4.269, 5.456, 8.695], [8.075, 6.339, 2.004], [2.675, 9.862, 11.926], [2.719, 8.008, 3.919], [3.833, 10.711, 0.795], [14.775, 3.102, 2.817]], "Se": [[9.811, 8.539, 7.886], [9.508, 12.558, 5.462], [1.439, 1.027, 8.905], [8.105, 1.691, 6.558], [2.558, 4.112, 14.628], [11.353, 12.061, 8.856], [6.915, 13.369, 8.49], [9.967, 7.194, 3.741], [11.357, 13.369, 14.886], [0.608, 1.192, 1.269], [14.582, 5.157, 0.98], [7.122, 4.243, 3.306], [13.915, 12.886, 12.583], [0.328, 8.338, 2.892], [12.959, 6.578, 8.925], [12.281, 9.506, 11.738]], "Te": [[6.137, 9.993, 6.906], [7.184, 6.107, 8.902], [0.479, 6.562, 10.962], [9.499, 1.995, 14.141], [2.334, 4.157, 3.756], [2.755, 13.063, 11.374], [1.085, 8.435, 6.55], [12.633, 14.616, 3.472], [3.685, 3.041, 11.386], [1.21, 10.593, 14.547], [10.053, 13.495, 11.453], [3.244, 13.555, 0.797], [3.698, 7.453, 1.117], [8.215, 10.335, 10.868], [3.083, 10.831, 3.758], [6.475, 5.568, 13.941], [9.252, 6.425, 11.752], [10.195, 5.033, 6.937], [0.102, 10.038, 9.918], [6.965, 11.738, 1.71], [6.186, 8.087, 3.385], [4.051, 8.556, 9.506], [13.76, 5.816, 4.865], [12.911, 3.591, 9.441], [7.663, 2.69, 10.081], [5.259, 10.114, 13.14], [4.733, 2.706, 7.419], [8.79, 0.494, 2.361], [5.454, 13.783, 4.841], [2.64, 7.001, 12.666], [5.605, 1.661, 14.619], [0.003, 1.238, 5.333], [12.963, 3.855, 13.831], [3.915, 1.897, 3.482], [10.562, 5.125, 0.539], [4.613, 6.085, 5.998], [14.384, 12.637, 2.552], [13.067, 0.68, 9.375], [11.306, 2.695, 3.582], [6.049, 13.995, 12.393], [12.186, 10.03, 5.306], [1.276, 5.093, 7.911], [8.5, 9.094, 0.185], [14.898, 2.133, 12.59], [10.546, 1.01, 7.846], [12.51, 9.046, 1.22], [2.684, 13.657, 6.216], [13.309, 7.331, 12.688], [0.198, 12.588, 6.851], [10.998, 2.96, 11.876]]}}, "structure_relaxed_by_dft": {"cubic_cell_side_angstrom": 15.209, "positions_angstrom": {"In": [[2.075, 2.906, 6.742], [0.814, 3.501, 10.324], [8.213, 14.748, 5.092], [7.423, 3.217, 13.102], [5.905, 10.985, 4.266], [9.189, 3.432, 4.921], [7.994, 0.018, 10.624], [12.062, 7.491, 6.698], [12.879, 6.421, 2.29], [11.233, 8.069, 10.246]], "Sb": [[0.263, 13.057, 10.265], [12.759, 0.188, 12.299], [15.084, 10.554, 4.723], [2.186, 10.427, 8.148], [11.776, 13.841, 6.931], [9.091, 11.394, 8.317], [10.236, 9.633, 2.78], [4.843, 4.32, 0.811], [10.809, 13.272, 2.393], [5.874, 12.135, 10.752], [7.114, 7.523, 6.188], [0.976, 7.949, 0.016], [5.891, 14.409, 2.036], [4.062, 1.101, 9.619], [12.649, 3.522, 6.2], [7.068, 8.043, 11.44], [10.838, 7.712, 14.423], [1.682, 15.185, 3.412], [3.02, 1.734, 13.733], [9.242, 14.459, 14.276], [4.328, 5.8, 8.936], [8.223, 6.37, 2.114], [2.685, 10.196, 12.124], [2.682, 8.075, 3.817], [3.881, 10.999, 0.726], [15.04, 3.283, 2.879]], "Se": [[9.928, 8.713, 8.06], [9.747, 12.712, 5.666], [1.528, 1.185, 8.98], [8.243, 1.598, 6.658], [2.558, 4.037, 14.829], [11.529, 12.344, 9.031], [7.114, 13.644, 8.721], [10.012, 7.285, 3.894], [11.581, 13.739, 15.159], [0.577, 1.348, 1.384], [14.947, 5.31, 1.003], [7.252, 4.32, 3.494], [14.202, 13.215, 12.52], [0.272, 8.51, 2.901], [13.12, 6.711, 9.025], [12.508, 9.572, 11.986]], "Te": [[6.4, 10.182, 6.926], [7.225, 6.404, 9.129], [0.445, 6.66, 11.135], [9.744, 2.102, 14.433], [2.437, 4.197, 3.901], [2.819, 13.343, 11.378], [0.992, 8.439, 6.55], [13.027, 14.468, 3.645], [3.808, 3.266, 11.452], [1.227, 10.836, 14.706], [10.269, 13.822, 11.71], [3.348, 13.818, 0.818], [3.605, 7.583, 1.042], [8.429, 10.627, 11.146], [3.034, 10.923, 3.848], [6.558, 5.69, 14.161], [9.493, 6.544, 11.979], [10.315, 5.043, 6.978], [0.117, 10.215, 10.079], [6.967, 11.809, 1.738], [6.156, 8.069, 3.418], [4.072, 8.761, 9.696], [13.889, 5.88, 4.95], [13.048, 3.651, 9.615], [7.813, 2.768, 10.385], [5.276, 10.406, 13.381], [4.826, 2.859, 7.488], [9.054, 0.26, 2.484], [5.53, 13.912, 4.882], [2.601, 7.29, 12.865], [5.715, 1.768, 14.895], [0.066, 1.375, 5.424], [13.311, 3.907, 13.985], [3.894, 1.896, 3.502], [10.817, 5.22, 0.655], [4.542, 6.391, 6.205], [14.611, 12.499, 2.522], [13.254, 0.758, 9.513], [11.569, 2.456, 3.807], [6.186, 14.219, 12.624], [12.385, 10.071, 5.448], [1.239, 5.275, 8.061], [8.658, 9.126, 0.308], [0.019, 2.204, 12.79], [10.616, 1.07, 8.048], [12.61, 9.153, 1.373], [2.568, 13.749, 6.305], [13.511, 7.316, 12.819], [0.126, 12.666, 6.814], [11.282, 3.15, 12.079]]}}, "run_times": ["melt and quench on a learned NEP in LAMMPS, and an anneal on PET-MAD-S 1.6, 6 runs (98 to 102 atoms): 945 to 1,541 s each on 4 vCPUs (AMD EPYC).", "r²SCAN+rVV10 relaxation in VASP, 6 runs (98 to 102 atoms): 762 to 2,425 s each on 16 vCPUs (AMD EPYC, Intel Xeon).", "r²SCAN response to a field in VASP, with no result, 3 runs: 74 to 158 s each on 16 vCPUs (AMD EPYC, Intel Xeon).", "r²SCAN+rVV10 elastic constants in VASP, 5 runs (98 to 102 atoms): 962 to 2,632 s each on 16 vCPUs (AMD EPYC, Intel Xeon).", "HSE06 levels in VASP, 4 runs (98 to 102 atoms): 213 to 380 s each on 16 vCPUs (AMD EPYC, Intel Xeon).", "r²SCAN optical spectrum in VASP, 4 runs (98 to 102 atoms): 483 to 827 s each on 16 vCPUs (AMD EPYC, Intel Xeon).", "r²SCAN response to a field in VASP (102 atoms): 3,728 s on 16 vCPUs (AMD EPYC).", "r²SCAN+rVV10 force constants in VASP (102 atoms): 646 s on 16 vCPUs (AMD EPYC).", "r²SCAN+rVV10 elastic constants in VASP, with no result: 1,204 s on 16 vCPUs (AMD EPYC)."]}